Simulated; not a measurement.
{"formula": "C5H3Ag2N3O5", "space_group": "P2_1/c", "property": "orbital make-up of the electronic states", "method": {"name": "r²SCAN+rVV10, with Löwdin's projections of the states", "program": "our DFT code", "known_error": "In our tests on 61 crystals, our DFT code and VASP agreed within 0.05 eV on a centre and 1 point on a share nine times in ten, but another choice of orbitals often changes a share by 10 to 60% of itself, and typically moves a centre by 0.1 eV, or by 0.3 for an early metal's d and 0.7 for a metal's p."}, "notes": ["Our DFT code projects the states on free atoms' orbitals, made orthogonal by Löwdin's method, and our own script averages over energy, so counts and shares are approximate.", "A shell's centre is the mean energy of the middle 80% of its filled states, over all its element's atoms, and its marks are the means around their 10% and 90% points. Its count includes its share of the bonds, so a formally empty shell has one too.", "What a shell has below the lowest energy that is counted, as in the 2s bands of N, O and F, is left out, so its count can be short.", "Energies are from the valence-band top, and states are counted down to −12 eV. A shell may have gaps between its marks, so its centre is a mean and needn't be a level. Weight in a distant band can pull a mark far out, and the centre too.", "The shares of the highest filled and the lowest empty state are means over any states that are degenerate with them. Those within 0.3 eV can differ, since a flatter band nearby can outweigh that state.", "The rest of the states lies in shells that aren't named, such as most elements' outer s, or in no orbital, as between the atoms. Most metals' empty p shells aren't projected on, so their neighbours' counts and shares take in part of that weight.", "The remaining notes are on the crystal's structure and ground state.", "r²SCAN+rVV10 puts Cu's and Ag's filled d levels too high, so such a compound's gap is typically 0.6 to 1.1 eV too narrow, and can close."], "caution": "The crystal's structure or ground state is in some doubt; see the notes after the results.", "values": {"filled_shells": {"Ag 4d": {"electrons_per_atom": 9.9, "centre_eV": -1.91, "lower_mark_eV": -3.6, "upper_mark_eV": -0.6}, "C 2p": {"electrons_per_atom": 2.2, "centre_eV": -6.05, "lower_mark_eV": -9.4, "upper_mark_eV": -2.2}, "O 2p": {"electrons_per_atom": 4.6, "centre_eV": -4.25, "lower_mark_eV": -8.9, "upper_mark_eV": -1.2}, "N 2p": {"electrons_per_atom": 2.8, "centre_eV": -5.96, "lower_mark_eV": -9.1, "upper_mark_eV": -2.1}, "H 1s": {"electrons_per_atom": 0.6, "centre_eV": -6.67, "lower_mark_eV": -9.0, "upper_mark_eV": -4.1}}, "shares_within_0.3_eV_of_the_valence_band_top_percent": {"Ag 4d": 54, "O 2p": 27, "N 2p": 9, "C 2p": 3, "H 1s": 1, "the rest": 6}, "shares_within_0.3_eV_of_the_conduction_band_bottom_percent": {"N 2p": 45, "C 2p": 40, "O 2p": 8, "Ag 4d": 2, "the rest": 5}, "shares_of_the_highest_filled_state_percent": {"Ag 4d": 52, "O 2p": 25, "N 2p": 11, "C 2p": 4, "H 1s": 1, "the rest": 7}, "shares_of_the_lowest_empty_state_percent": {"C 2p": 42, "N 2p": 42, "O 2p": 10, "Ag 4d": 2, "the rest": 5}}, "structure": {"cell": {"a": 9.006, "b": 5.807, "c": 14.67, "beta": 93.72}, "sites": [["Ag", "4e", 0.1385, 0.1675, 0.1861], ["Ag", "4e", 0.2558, 0.4959, 0.3196], ["C", "4e", 0.0152, 0.6702, 0.1325], ["C", "4e", 0.134, 0.612, 0.0686], ["C", "4e", 0.1688, 0.7278, 0.503], ["C", "4e", 0.3037, 0.1352, 0.5134], ["C", "4e", 0.3314, 0.5222, 0.9447], ["O", "4e", 0.0198, 0.0239, 0.3101], ["O", "4e", 0.0416, 0.1322, 0.8786], ["O", "4e", 0.3051, 0.6517, 0.7282], ["O", "4e", 0.457, 0.1291, 0.738], ["O", "4e", 0.4574, 0.6067, 0.6202], ["N", "4e", 0.2033, 0.0919, 0.5744], ["N", "4e", 0.2646, 0.7271, 0.9401], ["N", "4e", 0.4352, 0.6293, 0.7024], ["H", "4e", 0.1153, 0.5613, 0.5002], ["H", "4e", 0.3625, 0.2019, 0.0191], ["H", "4e", 0.4084, 0.0171, 0.393]], "relaxed_in": "r²SCAN+rVV10", "starting_structure": "a measured one from the Crystallography Open Database"}, "ground_state": {"method": "r²SCAN+rVV10", "program": "our DFT code", "energy_above_hull_meV_per_atom": 451, "magnetic_order": "none"}, "notes_on_the_results": {"notes": ["The remaining notes are on the crystal's structure and ground state.", "Its volume ends 5% smaller than in the measured structure from which it began."]}, "run_times": {"this_property": ["Our DFT code, r²SCAN+rVV10 single point with density of states (72 atoms, 45 k-points, 280-point k-mesh for the density of states): 2.8 min on 16 vCPUs (AMD EPYC)."]}}